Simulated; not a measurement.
{"formula": "BaAg2In9", "space_group": "P6/mmm", "property": "optical response and colour of a metal", "method": {"name": "r²SCAN", "program": "dft", "known_error": "In our tests on 21 metals, its reflectance near 633 nm missed the measured one by 4 percentage points in the median, but by 19 to 28 in copper, TiN and AuAl₂, and in an earlier test by 38 in VN."}, "notes": ["The spectrum is that of independent particles, without local fields or spin–orbit coupling. The free electrons' damping isn't calculated, but taken as 0.1 eV. The transitions between bands are smeared by 0.1 eV, and their lifetimes, which would smooth peaks and dips, are left out.", "A reflectance is a flat surface's at normal incidence, and the colour is that of its mirror reflection in daylight. They and ε are means over polarisations. The film is free-standing and has that mean ε, and the sunlight is AM1.5G. The sphere is far smaller than the wavelength, and a value for a range is a mean over photon energy.", "The lowest plasmon is taken as the first energy at which ε₁ rises through zero with an ε₂ under 2, or under 5 if that zero is sharp. The strongest peak of energy loss can lie far higher. Over 8 eV ε₁ often grazes zero, so the plasmon can be many eV wide, and another zero could have counted. Its energy hasn't been tested against measurement."], "values": {"unscreened_plasma_energy_of_free_electrons_eV": 5.6, "least_unscreened_plasma_energy_over_polarisations_eV": 5.28, "polarisation_of_plasmon_and_onset": "none, as they are those of the mean ε", "lowest_plasmon_eV": 10.37, "interband_onset_eV": null, "reflectance_percent": {"450 nm": 78, "550 nm": 80, "633 nm": 80, "650 nm": 81}, "permittivity_at_633_nm": {"ε1": -26, "ε2": 20}, "interband_ε2": {"0.5 eV": 114, "0.75 eV": 82, "1 eV": 68, "1.25 eV": 52, "1.5 eV": 36, "2 eV": 19, "3 eV": 7.1, "5 eV": 2.0}, "plasmonic_quality_−ε1/ε2_at_633_nm": 1.3, "colour_CIELAB": {"L*": 92, "a*": -1, "b*": 1, "C*": 1}, "sunlight_absorbed_by_an_opaque_piece_percent": 20, "daylight_through_a_10_nm_film_percent": 19, "width_of_hyperbolic_range_eV": 0.0, "absorption_of_a_small_sphere_in_water_um2_per_um3": {"400 to 700 nm": 9.8, "700 to 1350 nm": 2.0}, "mean_interband_ε2_from_800_to_2500_nm": 68}, "structure": {"cell": {"a": 9.293, "c": 4.374}, "sites": [["Ba", "1a", 0, 0, 0], ["Ag", "2c", "1/3", "2/3", 0], ["In", "3f", 0.5, 0, 0], ["In", "6m", 0.201, 0.402, 0.5]], "relaxed_in": "r²SCAN", "starting_structure": "a calculated one from the Alexandria database"}, "ground_state": {"method": "r²SCAN", "program": "dft", "energy_above_hull_meV_per_atom": 117, "magnetic_order": "none"}, "notes_on_the_results": {"notes": ["The free electrons' plasma energy is 5.60 eV (5.7 across c and 5.3 along c). With the transitions between bands, the lowest plasmon lies at 10.37 eV, where the mean ε₁ rises through zero and ε₂, with the free electrons' part, is 0.41.", "The mean ε₂ of the transitions between bands is already over 1 at 0.3 eV, the lowest energy that is looked at, so no onset is given. A clear window, in which it stays under 1 just above the plasmon, is looked for only where the plasmon lies under 5 eV.", "At 633 nm, depending on the polarisation, it reflects 82% across c and 77% along c, a contrast of 4 points by the unrounded values.", "The absorption of a small sphere of it in water has no strong, clear peak between 0.5 and 5 eV, but rises to 244 μm² per μm³ by 5 eV. The sphere's plasmon needs ε₁ near −3.5 and a small ε₂.", "The remaining notes are on the crystal's structure and ground state.", "Another structure of this formula, one from Alexandria in space group I4_1/amd, lies 43 meV per atom below the crystal."]}, "run_times": {"this_property": ["r²SCAN single point with independent-particle optics (12 atoms, 250 k-points, 180 bands, k·p interpolation between the k-points): 3.1 min on 4 vCPUs (Intel Xeon)."]}}